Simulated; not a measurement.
{"material": "amorphous Hf₄₂Ti₃₁Ta₂₇ oxide", "family": "amorphous high-κ oxides", "design": {"base": "Hf", "second": "Ta", "second_percent": 27, "third": "Ti", "third_percent": 31, "fourth": null, "fourth_percent": 0, "nitrogen": 0}, "nominal_atomic_percent": {"Hf": 13.4, "O": 68.1, "Ta": 8.61, "Ti": 9.89}, "method": "One cell of this glass, which learned potentials quenched from the melt and DFT then relaxed. One cell's values scatter about the glass's. Springs kept the hot anions from pairing. So fast a quench leaves more disorder than a real glass has, and the composition may really crystallise or unmix. VASP then calculated the cells in r²SCAN+rVV10 at one k-point, without spin. A learned potential proposes how the ions follow a strain or a field, and directions in which it slides are pinned. That can leave one cell's modulus a fifth too high. The moduli are Voigt's averages, an upper bound. Neighbours are counted within 1.32 times the cation's usual distance to its three nearest anions, and their means are over the cations. The mean bond length averages each kind of bond's median. The formation energy is from the elements' crystals and molecules, with no correction. The electrons' responses are plain r²SCAN's. The spectrum is of independent electrons on a finer mesh, with the empty bands raised by HSE06's shift. Tauc's line is fitted where α is 30,000 to 200,000 per cm, and no gap is given where it ends well below the cells' lowest transitions. The index is at 633 nm, from ε∞ in a finite field, with that spectrum's dispersion.", "check_against_measurements": {"summary": "Against measurements on dense films and bulk glasses of oxides and oxynitrides, this method's mean error, and its root-mean-square error in a change, were: density 1% low and 5% (45 cases); Young's modulus 18% low and 21% (29 cases); index 1% high and 3% (34 cases); dielectric constant κ 3% low and 37% (76 cases); Tauc gap 13% low and 23% (31 cases, and 1 with no value). Over amorphous materials of all sorts, they were 1% high and 2% for 50 bond lengths, and 1% high and 13% for 53 coordination numbers. No formation energy or thermal conductivity was compared.", "properties": {"density": {"bar": "met", "least_change_taken_as_resolved": "12%"}, "Young's modulus": {"bar": "missed, with an error in a change of 21% (23% among films), against a bar of 11% and 64% for predicting no change", "least_change_taken_as_resolved": "26%"}, "refractive index": {"bar": "missed, with an error in a change of 4.1% among films, against a bar of 3.5% and 19% for predicting no change", "least_change_taken_as_resolved": "7%"}, "dielectric constant κ": {"bar": "missed, with an error in a change of 37% (45% among films), against a bar of 15% and 90% for predicting no change", "least_change_taken_as_resolved": "57%"}, "Tauc gap": {"bar": "missed, with an error in a change of 23%, against a bar of 9% and 39% for predicting no change", "least_change_taken_as_resolved": "26%"}, "mean bond length": {"bar": "missed, with an error in a change of 2.7% among films, against a bar of 2% and 22% for predicting no change", "least_change_taken_as_resolved": "4%"}, "mean coordination number": {"bar": "missed, with an error in a change of 13% (15% among films), against a bar of 10% and 69% for predicting no change", "least_change_taken_as_resolved": "17%"}}}, "atoms_in_the_cell": {"Hf": 13, "O": 66, "Ta": 8, "Ti": 10}, "density_g_per_cm3": 7.429, "youngs_modulus_gpa": 125.818, "mean_coordination": 6.129, "mean_bond_length_angstrom": 2.036, "formation_energy_ev_per_atom": -3.396, "static_dielectric_constant": 20.554, "refractive_index": 2.201, "tauc_gap_ev": 4.214, "bulk_modulus_gpa": 114.691, "shear_modulus_gpa": 47.761, "electronic_dielectric_constant": 4.643, "hse06_gap_between_levels_at_gamma_ev": 4.317, "failures": [], "structure_from_the_learned_potential": {"cubic_cell_side_angstrom": 10.602, "positions_angstrom": {"Hf": [[8.354, 6.41, 8.706], [9.76, 9.678, 4.047], [7.233, 3.815, 5.374], [9.29, 7.738, 1.119], [9.842, 0.858, 6.992], [7.412, 10.118, 9.445], [0.721, 8.413, 6.95], [5.405, 4.742, 8.901], [8.901, 6.774, 5.455], [2.712, 0.136, 5.728], [2.079, 2.564, 8.89], [4.794, 2.257, 6.768], [6.658, 10.338, 5.623]], "O": [[2.366, 7.343, 3.52], [4.885, 6.524, 4.035], [9.653, 3.012, 10.533], [6.576, 1.891, 5.657], [3.32, 1.573, 10.07], [0.894, 3.013, 5.006], [0.219, 8.44, 0.02], [4.509, 8.552, 8.702], [8.159, 0.963, 8.13], [5.458, 8.428, 5.56], [5.214, 3.445, 10.489], [1.204, 9.552, 2.978], [5.448, 1.389, 8.465], [0.531, 6.261, 1.478], [5.395, 1.589, 1.745], [10.319, 0.981, 3.233], [8.66, 5.775, 0.699], [9.51, 4.056, 2.332], [6.304, 10.015, 3.514], [3.72, 3.728, 8.08], [2.794, 1.511, 7.122], [6.291, 5.119, 1.399], [1.258, 4.145, 7.452], [0.668, 10.43, 5.866], [10.514, 5.479, 5.04], [7.338, 5.792, 4.377], [6.239, 6.549, 8.951], [10.136, 5.546, 9.374], [6.931, 3.609, 3.23], [8.183, 8.122, 9.875], [4.459, 6.448, 6.894], [3.346, 10.472, 1.948], [9.1, 9.3, 2.278], [1.523, 3.921, 10.31], [1.817, 9.257, 8.649], [4.693, 8.511, 2.514], [9.799, 7.142, 7.313], [2.683, 8.688, 5.915], [7.217, 7.317, 2.206], [7.906, 8.504, 4.703], [3.889, 3.385, 5.284], [3.63, 5.935, 9.262], [1.336, 2.634, 2.389], [2.814, 7.987, 0.572], [6.731, 9.506, 7.56], [7.199, 1.672, 10.291], [5.795, 10.177, 0.208], [2.485, 5.784, 5.664], [8.621, 4.895, 6.516], [1.791, 6.907, 7.952], [0.609, 1.198, 8.622], [7.395, 7.021, 6.915], [9.398, 6.668, 3.126], [8.69, 0.2, 5.422], [9.968, 9.651, 7.96], [10.583, 8.041, 4.994], [6.005, 3.989, 7.023], [9.073, 2.995, 4.924], [9.151, 10.545, 10.326], [1.681, 4.855, 3.35], [9.575, 2.835, 7.554], [4.697, 0.34, 5.842], [3.947, 3.732, 2.584], [7.55, 4.335, 9.104], [2.654, 1.263, 4.024], [1.114, 0.526, 0.537]], "Ta": [[2.658, 3.33, 3.925], [0.259, 10.096, 9.752], [2.996, 7.764, 9.314], [8.397, 2.662, 9.247], [6.202, 7.866, 3.687], [10.571, 4.735, 0.359], [1.578, 0.724, 2.307], [7.86, 5.308, 2.455]], "Ti": [[5.811, 7.76, 7.429], [10.256, 2.813, 3.52], [10.363, 4.062, 6.254], [5.275, 10.394, 1.974], [2.712, 5.346, 7.42], [3.675, 7.118, 5.282], [2.837, 8.558, 2.261], [5.113, 1.55, 10.215], [0.723, 6.326, 3.449], [5.543, 3.516, 1.867]]}}, "structure_relaxed_by_dft": {"cubic_cell_side_angstrom": 10.583, "positions_angstrom": {"Hf": [[8.336, 6.371, 8.661], [9.751, 9.668, 4.03], [7.21, 3.814, 5.387], [9.265, 7.738, 1.068], [9.816, 0.872, 6.955], [7.378, 10.109, 9.401], [0.722, 8.401, 6.929], [5.394, 4.731, 8.922], [8.881, 6.769, 5.432], [2.708, 0.144, 5.715], [2.078, 2.558, 8.872], [4.796, 2.236, 6.785], [6.65, 10.324, 5.599]], "O": [[2.365, 7.331, 3.514], [4.867, 6.491, 4.032], [9.634, 3.013, 10.548], [6.571, 1.89, 5.664], [3.312, 1.544, 10.054], [0.878, 2.988, 5.018], [0.24, 8.433, 0.014], [4.52, 8.546, 8.686], [8.145, 0.963, 8.101], [5.446, 8.414, 5.539], [5.191, 3.405, 10.475], [1.212, 9.55, 2.98], [5.448, 1.288, 8.456], [0.533, 6.259, 1.488], [5.398, 1.581, 1.753], [10.298, 0.983, 3.217], [8.66, 5.769, 0.694], [9.482, 4.066, 2.35], [6.317, 9.997, 3.504], [3.724, 3.716, 8.086], [2.802, 1.498, 7.131], [6.29, 5.09, 1.35], [1.269, 4.132, 7.447], [0.662, 10.415, 5.836], [10.487, 5.459, 5.038], [7.31, 5.788, 4.37], [6.237, 6.535, 8.924], [10.132, 5.537, 9.352], [6.9, 3.613, 3.234], [8.173, 8.107, 9.829], [4.446, 6.433, 6.872], [3.344, 10.462, 1.921], [9.101, 9.267, 2.263], [1.541, 3.913, 10.298], [1.822, 9.264, 8.622], [4.673, 8.515, 2.556], [9.782, 7.141, 7.286], [2.685, 8.68, 5.913], [7.19, 7.297, 2.187], [7.899, 8.49, 4.687], [3.879, 3.38, 5.309], [3.628, 5.931, 9.244], [1.308, 2.65, 2.4], [2.836, 7.958, 0.579], [6.735, 9.476, 7.519], [7.181, 1.658, 10.273], [5.788, 10.137, 0.218], [2.447, 5.794, 5.672], [8.599, 4.901, 6.529], [1.789, 6.906, 7.952], [0.59, 1.22, 8.591], [7.376, 7.003, 6.886], [9.367, 6.64, 3.135], [8.669, 0.214, 5.388], [9.956, 9.645, 7.927], [10.575, 8.019, 4.963], [5.999, 3.969, 7.046], [9.042, 3.0, 4.933], [9.122, 10.535, 10.285], [1.673, 4.85, 3.371], [9.549, 2.847, 7.547], [4.689, 0.351, 5.791], [3.933, 3.716, 2.581], [7.529, 4.318, 9.113], [2.655, 1.274, 4.008], [1.104, 0.548, 0.522]], "Ta": [[2.656, 3.33, 3.935], [0.259, 10.094, 9.716], [2.995, 7.771, 9.298], [8.394, 2.646, 9.238], [6.194, 7.836, 3.686], [10.566, 4.727, 0.365], [1.584, 0.741, 2.292], [7.842, 5.3, 2.442]], "Ti": [[5.795, 7.744, 7.404], [10.218, 2.801, 3.522], [10.351, 4.063, 6.259], [5.279, 10.368, 1.981], [2.718, 5.345, 7.426], [3.652, 7.109, 5.266], [2.83, 8.551, 2.26], [5.093, 1.514, 10.201], [0.705, 6.323, 3.448], [5.531, 3.497, 1.862]]}}, "run_times": ["melt and quench on the learned potential PET-MAD-S 1.6 (with VASP's single points, to correct its pressure), 6 runs (97 to 101 atoms): 7,148 to 10,676 s each on 4 vCPUs (AMD EPYC).", "r²SCAN+rVV10 relaxation in VASP, 6 runs (97 to 101 atoms): 486 to 4,263 s each on 16 vCPUs (AMD EPYC, Intel Xeon).", "r²SCAN response to a field in VASP, 4 runs (97 to 101 atoms): 903 to 2,137 s each on 16 vCPUs (AMD EPYC, Intel Xeon).", "r²SCAN+rVV10 force constants in VASP, 4 runs (97 to 101 atoms): 569 to 2,149 s each on 16 vCPUs (AMD EPYC, Intel Xeon).", "r²SCAN+rVV10 elastic constants in VASP, 5 runs (97 to 101 atoms): 926 to 1,771 s each on 16 vCPUs (AMD EPYC, Intel Xeon).", "HSE06 levels in VASP, 4 runs (97 to 101 atoms): 177 to 321 s each on 16 vCPUs (AMD EPYC).", "r²SCAN optical spectrum in VASP, 4 runs (97 to 101 atoms): 550 to 977 s each on 16 vCPUs (AMD EPYC, Intel Xeon).", "r²SCAN+rVV10 elastic constants in VASP, with no result: 1,001 s on 16 vCPUs (Intel Xeon)."]}